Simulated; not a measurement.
{"formula": "Sn2S3", "space_group": "Pnma", "property": "relaxed structure and ground state", "method": {"name": "r²SCAN", "program": "ABINIT 10.8.3", "in_general": "The crystal is relaxed with density functional theory in ABINIT, a plane-wave PAW code, using r²SCAN, a meta-GGA functional, with spin. DFT starts from a learned potential's guess (PET-MAD or PET-OMat) where that lies near the starting structure, and from the starting structure too where the guess goes far. A few collinear magnetic orders are tried wherever a moment survives, and the relaxation keeps the starting symmetry unless such an order lowers it. All this is at 0 K, for perfectly ordered crystals, without zero-point energy, spin–orbit coupling, a Hubbard U or long-range dispersion forces. ABINIT's PAW files are the JTH set, which was made with PBE."}, "structure": {"cell": {"a": 9.182, "b": 3.762, "c": 14.39}, "sites": [["Sn", "4c", 0.0336, 0.25, 0.1667], ["Sn", "4c", 0.1591, 0.25, 0.5512], ["S", "4c", 0.0207, 0.25, 0.3956], ["S", "4c", 0.1686, 0.25, 0.9984], ["S", "4c", 0.2775, 0.25, 0.7094]], "relaxed_in": "r²SCAN", "starting_structure": "a measured one from the Crystallography Open Database", "before_relaxation": {"space_group": "Pnma", "cell": {"a": 8.878, "b": 3.751, "c": 14.02}, "sites": [["Sn", "4c", 0.0149, 0.25, 0.1694], ["Sn", "4c", 0.1649, 0.25, 0.552], ["S", "4c", 0.0195, 0.25, 0.3936], ["S", "4c", 0.1612, 0.25, 0.9952], ["S", "4c", 0.2863, 0.25, 0.7125]]}}, "values": {"volume_Å3_per_atom": 24.85, "density_g_per_cm3": 4.46, "formation_energy_eV_per_atom": -0.495, "band_gap_eV": 1.0, "least_direct_gap_eV": 1.1, "magnetic_order": "none"}, "measured": ["Measured at an unlisted temperature: a = 8.878 Å, b = 3.751 Å and c = 14.020 Å (Kniep et al., Acta Crystallographica B, 1982; COD 9011236). The relaxed volume is 6.5% larger. In the measured cell, the relaxed fractional coordinates put every atom within 0.17 Å of its measured place."], "notes_on_the_results": {"notes": ["Relaxed Sn₂S₃: space group Pnma, 20 atoms in the primitive cell, 24.85 Å³ per atom, 4.46 g/cm³", "Neighbours: Sn1 has 4 S (2 at 2.63, 1 at 2.72 and 1 at 3.30 Å) [SnS₃ trigonal pyramid; 2 more S at 3.55 Å]. Sn2 has 6 S (1 at 2.52, 3 at 2.57 and 2 at 2.62 Å) [SnS₆ octahedron, angles 87 to 94°]. S1 has 4 Sn (1 at 2.57, 2 at 2.62 and 1 at 3.30 Å). S2 has 3 Sn (2 at 2.57 and 1 at 2.72 Å). S3 has 3 Sn (1 at 2.52 and 2 at 2.63 Å). The shortest Sn–Sn distance is 3.76 Å.", "The strongest bonds, judged by their lengths, form chains, and the shortest contact between those is Sn–S at 3.30 Å.", "Formation energy: −0.495 eV per atom, from grey Sn (space group Fd-3m) and orthorhombic S₈ (space group Fddd).", "Magnetism: no moments survive from a start with parallel spins.", "Band gap (r²SCAN): 1.00 eV, indirect, from a point near k = (0.13, 0, 0) to the zone-boundary point k = (0.5, 0, 0.5). The least direct gap is 1.10 eV, at a point near k = (0.13, 0, 0.33). Here k is in the reciprocal axes of the conventional cell."]}, "run_times": {"this_calculation": ["ABINIT, r²SCAN single point (20 atoms, 12 k-points, spin-polarised, light settings): 8.3 min on 16 vCPUs (Intel Xeon).", "The learned potential PET-OMat, finite-difference Hessian to precondition DFT's relaxation, 2 runs (20 atoms): 7 to 10 s each on 4 vCPUs (Intel Xeon).", "ABINIT, r²SCAN relaxation, 2 runs (20 atoms): 28 min (48 k-points, 3 steps) and 34 min (12 k-points, 5 steps) on 16 vCPUs.", "ABINIT, r²SCAN single point with band energies (20 atoms, 20 k-points, bands at 202 k-points): 37 min on 16 vCPUs (AMD EPYC).", "Together these used 29 vCPU-hours."]}}